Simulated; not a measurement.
{"formula": "Ba3InRhO6", "space_group": "R-3c", "property": "lattice thermal conductivity", "of": {"temperature_K": 600}, "method": {"name": "the phonons' Boltzmann equation with three-phonon, four-phonon and isotope scattering, and wave-like tunnelling between branches, on forces from r²SCAN", "program": "The DFT code, phono3py 4.13 and FourPhonon 1.3, with our own scripts for the force constants", "known_error": "In our test of r²SCAN near 300 K on 7 crystals with such strongly damped phonons, it was typically a factor of 1.4 from the measured value, and mostly too low."}, "notes": ["The crystal is taken as perfectly ordered, and any mixing of its elements on one kind of site, as in a solid solution, would usually lower the conductivity, and greatly if their masses differ widely.", "The conductivity is a mean over directions, for the perfect lattice as it is at 0 K, whether or not that survives to this temperature.", "The force constants were fitted to the forces in 64 randomly displaced supercells, with Born charges found by perturbation theory with r²SCAN.", "The strongest bonds set the cubic forces' share, which says little of a loosely held atom.", "The carriers' medians are weighted by the heat that each mode carries, and that of the free path needn't be the product of the other two. These medians follow whichever modes still carry the heat, so more scattering can raise them.", "Branches are counted from the lowest at each wavevector.", "The phonons' mesh has 375 wavevectors, and a listed mode's share of the heat is that of all its equivalent wavevectors together. The modes nearest Γ also stand for the longer waves that the mesh misses, so their shares, and those of the lowest frequencies, depend on the mesh.", "Tunnelling between branches is in the conductivity, and is left out of the shares of the heat and of the medians.", "Wavevectors q are in the reciprocal axes of the conventional cell.", "The remaining notes are on the crystal's structure and ground state.", "The gap of an oxide of Zn, Cd, In or tetravalent Sn in r²SCAN is often half the real one."], "caution": "Some of these results are doubtful; see the notes after them.", "structure": {"cell": {"a": 10.16, "c": 11.635}, "sites": [["Ba", "18e", 0.3678, 0, 0.25], ["In", "6a", 0, 0, 0.25], ["Rh", "6b", 0, 0, 0], ["O", "36f", 0.018, 0.1647, 0.3843]], "relaxed_in": "r²SCAN", "starting_structure": "a guess, made by putting other elements into another crystal's structure, and relaxing or resizing it with learned potentials"}, "values": {"conductivity_W_per_m_K": 3.0, "conductivity_by_axis_W_per_m_K": {"a": 2.4, "b": 2.4, "c": 4.1}, "isotopically_pure_conductivity_W_per_m_K": 3.0, "conductivity_in_100_nm_grains_W_per_m_K": 2.4, "conductivity_by_axis_within_one_100_nm_grain_W_per_m_K": {"a": 1.9, "b": 1.9, "c": 3.5}, "frequency_below_which_heat_is_carried_in_100_nm_grains_cm-1": {"50%": 72, "90%": 203}, "percent_of_heat_by_the_lowest_three_branches_in_100_nm_grains": 53, "lattice_thermal_diffusivity_mm2_per_s": 1.2, "isochoric_heat_capacity_MJ_per_m3_K": 2.51, "heat_carriers": {"median_free_path_nm": 13, "median_speed_km_per_s": 2.6, "median_lifetime_ps": 4.7, "percent_of_heat_capacity_that_carries_half_the_heat": 1.2}, "frequency_below_which_heat_is_carried_cm-1": {"50%": 60, "90%": 174}, "percent_of_heat_by_frequency_cm-1": {"0 to 50": 43, "50 to 100": 27, "100 to 150": 16, "150 to 200": 7, "200 to 250": 2, "250 to 300": 1, "over 300": 4}, "percent_of_heat_by_branch": {"1": 18, "2": 23, "3": 21, "4": 2, "5": 2, "6": 0, "7 to 66": 34}, "modes_that_carry_the_most_heat": [{"branch": 3, "at": "q = (1/5, 0, 0)", "equivalent_wavevectors": 6, "frequency_cm-1": 38, "speed_km_per_s": 4.9, "lifetime_ps": 18, "percent_of_heat": 6.5}, {"branch": 2, "at": "q = (1/5, 0, 0)", "equivalent_wavevectors": 6, "frequency_cm-1": 20, "speed_km_per_s": 2.7, "lifetime_ps": 40, "percent_of_heat": 4.4}, {"branch": 3, "at": "q = (0, 0, 1/5)", "equivalent_wavevectors": 2, "frequency_cm-1": 32, "speed_km_per_s": 5.4, "lifetime_ps": 23, "percent_of_heat": 2.6}, {"branch": 2, "at": "q = (1/5, 0, 1/5)", "equivalent_wavevectors": 6, "frequency_cm-1": 29, "speed_km_per_s": 3.0, "lifetime_ps": 24, "percent_of_heat": 2.5}, {"branch": 2, "at": "q = (0, 1/5, 1/5)", "equivalent_wavevectors": 6, "frequency_cm-1": 29, "speed_km_per_s": 3.0, "lifetime_ps": 23, "percent_of_heat": 2.4}, {"branch": 3, "at": "q = (0, 1/5, 1/5)", "equivalent_wavevectors": 6, "frequency_cm-1": 46, "speed_km_per_s": 4.6, "lifetime_ps": 9.0, "percent_of_heat": 2.3}, {"branch": 3, "at": "q = (1/5, 0, 1/5)", "equivalent_wavevectors": 6, "frequency_cm-1": 48, "speed_km_per_s": 4.7, "lifetime_ps": 8.5, "percent_of_heat": 2.3}, {"branch": 1, "at": "q = (1/5, 0, 0)", "equivalent_wavevectors": 6, "frequency_cm-1": 19, "speed_km_per_s": 2.5, "lifetime_ps": 25, "percent_of_heat": 2.2}], "heat_capacity_weighted_anharmonic_linewidth_percent_of_frequency": 4.2, "cubic_forces_at_classical_thermal_displacements_percent_of_harmonic": 23, "four_phonon_percent_of_heat_carrying_phonons_scattering": 8, "tunnelling_percent_of_conductivity": 15}, "ground_state": {"method": "r²SCAN", "program": "dft", "energy_above_hull_meV_per_atom": 0, "magnetic_order": "none"}, "notes_on_the_results": {"notes": ["The conductivity would be 7% higher without four-phonon scattering, and unchanged in the relaxation-time approximation.", "Our own correction for the longest sound waves, which phono3py's mesh samples poorly, gives 11% of the conductivity.", "The grains' walls are taken to scatter every phonon. The conductivity in grains includes 0.44 W/(m K) of tunnelling, which was calculated again with the walls' scattering added to the modes' widths. The values by axis within one grain include tunnelling.", "Tunnelling isn't calculated again for the mean values without four-phonon scattering and with one isotope of each element, but is held at 0.44 W/(m K).", "By the fitted force constants, the lowest optical mode at Γ is 85 cm⁻¹, with 93% of its kinetic energy on Ba; and the lowest mode of the waves that double the cell, at q = (1/2, 0, 1/2), is 58 cm⁻¹, moving the atoms mostly perpendicular to c, with 66% of its kinetic energy on Ba and 15% on In. A mode can be low because its atoms are heavy, so these shares needn't show which atom is held most loosely.", "At 600 K its phonons are strongly damped. Heat then also shifts their frequencies, which is left out, and can change the value by a third or more.", "A separate calculation of its harmonic spectrum, by frozen waves, found no imaginary mode at its own wavevectors."]}, "run_times": {"this_property": ["Drawing of randomly displaced supercells: 2 s on 4 vCPUs (AMD EPYC).", "r²SCAN single point, 68 runs: from 7 s (66 atoms, 4 k-points) to 35 s (110 atoms, 2×2×2 k-mesh) on 16 vCPUs (AMD EPYC), summing to 19 min.", "r²SCAN DFPT permittivity and Born charges with their ground state (22 atoms, 54 k-points, further k-points of its own for the field's response): 22 s on 16 vCPUs (AMD EPYC).", "phono3py and FourPhonon, phonon Boltzmann transport with three-phonon scattering and randomly sampled four-phonon processes, after a fit of force constants to given forces (22 atoms, 375 three-phonon q-points): 4.9 min on 16 vCPUs (AMD EPYC).", "Together these used 6.4 vCPU-hours."]}}